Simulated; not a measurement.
{"formula": "TiNi3", "space_group": "P6_3/mmc", "property": "the elastic constants, and the bulk, shear and Young's moduli, in a hybrid", "method": {"name": "small strains in a hybrid, starting from the crystal as relaxed in PBE0", "program": "dft", "run_in": "PBE0", "as_run": ["The DFT code strained the relaxed crystal in PBE0. Its stresses are corrected for a coarse k-mesh by runs of r²SCAN. r²SCAN has next to no gap there, so that correction is rough. With unscreened exchange a metal's shear constants may be further off."], "in_general": "The crystal is strained slightly along each independent direction, in the hybrid that relaxed it and its own magnetic order. Each cell's atoms are relaxed on a coarse k-mesh, and r²SCAN's change of stress on a fine one corrects for that, except in a magnetic or correlated insulator, or where a strain nearly closes r²SCAN's gap. The moduli are Hill's means at 0 K. The DFT code relaxes the crystal and each strained cell's atoms, and gives the stresses. Our own scripts combine them and fit the constants.", "caveats": ["Those differ slightly, which adds to the error of any difference between the runs, and can by itself fail a check."]}, "caution": "Some of these results are doubtful; see the notes after them.", "structure": {"cell": {"a": 5.035, "c": 8.241}, "sites": [["Ti", "2a", 0, 0, 0], ["Ti", "2c", "1/3", "2/3", 0.25], ["Ni", "6g", 0.5, 0, 0], ["Ni", "6h", 0.8287, 0.6574, 0.25]], "relaxed_in": "PBE0", "starting_structure": "a measured one from the Crystallography Open Database"}, "values": {"bulk_modulus_in_GPa": 216, "shear_modulus_in_GPa": 108, "Young's_modulus_in_GPa": 278}, "notes_on_the_results": {"notes": ["The DFT code strained the relaxed crystal in PBE0. Its stresses are corrected for a coarse k-mesh by runs of r²SCAN. r²SCAN has next to no gap there, so that correction is rough. With unscreened exchange a metal's shear constants may be further off.", "Elastic constants in GPa (atoms relaxed under strains of about 2%, x along a and y in the plane of a and b): C₁₁ = 374, C₁₂ = 146, C₁₃ = 130, C₃₃ = 384, C₄₄ = 94.6.", "A polycrystal, by Hill's mean: bulk modulus 216 GPa, shear modulus 108 GPa, Young's modulus 278 GPa, Poisson's ratio 0.29.", "With 48 k-points on the coarse mesh in place of 32, the bulk and shear moduli are 216 and 112 GPa, and single strains' stiffnesses move by up to 8%.", "Held at the hybrid's lattice and not its own, and with its atoms relaxed, r²SCAN gives a bulk modulus of 221 GPa and a shear modulus of 110 GPa."], "on_the_method": {"caveats": ["With 48 k-points on the coarse mesh in place of 32, the bulk and shear moduli are 216 and 112 GPa, and single strains' stiffnesses move by up to 8%."]}}, "run_times": {"this_calculation": ["r²SCAN relaxation in a fixed cell for the elastic constants, 5 runs (16 atoms, 1,008 k-points): from 40 s (3 steps) to 11 min (4 steps) on 16 vCPUs, summing to 24 min.", "PBE0 relaxation in a fixed cell for the elastic constants, 4 runs (16 atoms, 32 k-points): from 1.9 min (3 steps) to 12 min (5 steps) on 16 vCPUs, summing to 21 min.", "r²SCAN single point for the elastic constants, 8 runs (16 atoms): from 6 s (32 k-points) to 12 s (48 k-points) on 4 vCPUs (Intel Xeon), summing to 75 s.", "r²SCAN single point for the elastic constants, 4 runs (16 atoms, 1,008 k-points): 11 to 51 s each on 16 vCPUs (AMD EPYC), summing to 2.0 min.", "PBE0 single point for the elastic constants, 4 runs (16 atoms, 48 k-points): 35 s to 1.7 min each on 16 vCPUs (AMD EPYC), summing to 4.6 min.", "Together these used 14 vCPU-hours."]}}